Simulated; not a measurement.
{"title": "NF₃ breaking its N–F bond, on bare 4H-SiC(11-20)", "sort": "an etchant's dissociation", "process": "chemical etching, by neutral molecules or atoms in a vacuum, with no ions, light or solvent", "equation": "the surface + NF₃(g) → F (on 1 Si) + NF₂ (near the surface, with no covalent bond to it)", "notation": "A star marks an atom that is bound to the rest of the solid, a dot a dangling bond, and (g) one molecule or atom in the gas.", "surface": "bare 4H-SiC(11-20).", "molecules": ["NF₃, nitrogen trifluoride"], "series": [{"series": "A molecule breaks one of its bonds on a bare surface (the surface: bare 4H-SiC(11-20))", "what_changes": "the etchant", "here": "NF₃"}, {"series": "A molecule breaks one of its bonds on a bare surface (the etchant: NF₃)", "what_changes": "the surface and its site", "here": "bare 4H-SiC(11-20)"}], "method": {"slab": "The slab was cut from the bulk crystal, with 7 atomic layers and a bare, relaxed back. The lowest 3 are held. The best arrangements from annealing with the learned potential PET-MAD-S were at most 0.01 eV lower in DFT. For this record DFT relaxed all but the 48 held atoms of the slab's 112 (Si₅₆C₅₆), in a periodic cell of 10.65 by 10.07 Å at 90° (1.07 nm²) that is 25 Å high.", "dft": "Plane-wave PAW DFT, with a cutoff of 570 eV (around which the plane waves fade out), a 2×2 mesh of k-points shifted from Γ by 0.5 and 0.5 of a step, Gaussian smearing of 0.01 eV and a dipole correction. Each gas is one molecule in a box, at the same cutoff. Structures were converged on r²SCAN+rVV10's own forces, to 0.03 eV/Å unless a doubt says otherwise, by our optimiser, in which a learned potential only chooses the next point. Each energy is then a single point with a search for lower electronic states, magnetic ones included. The values in HSE06-D3(BJ), rev-vdW-DF2 and RPBE are such single points on r²SCAN+rVV10's structures, and not those methods' own minima or saddles. RPBE has no dispersion term, so can put a state that dispersion binds, as it does a large adsorbed molecule, far too high.", "search": "Paths were searched with the potential PET-MAD (PET-MAD-S 1.6, learned from r²SCAN without spin), with D3(BJ) added. From 6 choices of reacting atoms it relaxed 102 poses with the bonds half made, tried to climb from 17 of them to saddles, and drove the bonds from 10 other starts, and found 12 paths, repeats included. The choices were of these sorts: with only F drawn to Si; with F drawn to Si and N to C; with F drawn to Si and N to Si. 3 of the lowest paths were then tried in DFT. The record gives one that runs downhill from the gas if there is one, and otherwise the lowest, preferring those without side reactions. A lower path, or another reaction altogether, may exist. Any barrier between the gas and the path's start wasn't searched for in DFT. Beside those counts, a second search from 40 new starts, with another learned potential, offered DFT no further path. The lowest product was sought from poses of the whole gas, and then by 650 relaxations in another learned potential, with the fragments set down at random sites or as in like cases' products. DFT relaxed 8 of the forms that those searches gave. The times that are listed leave out those searches' runs on the potentials.", "zero_point_terms": "They are harmonic, from the vibrations of 5 atoms at and around the reacting bonds, with all the others held.", "warnings": "The optimiser's points go through the program's interface for dynamics, which can warn of a trajectory's energy whenever the search jumps to an unrelated structure. A real change of electronic state at a given structure shows against its single point, and is then listed as a doubt."}, "known_errors": ["This sort of step hasn't been checked against measurements. Where 17 saddles from the same search were set against experiments, mostly for small molecules on silicon and metals, r²SCAN+rVV10's energy from the gas was off by 0.38 eV on average (70% of their mean size), and too low in 16.", "In a random 44 steps with a whole barrier, a harder search from another seed moved that by a mean 0.04 eV (3%), and lowered no highest saddle by over 0.05 eV, but in two it found only a barrier 0.3 or 0.5 eV (5 or 48%) higher. Of eight with a partial or stray path, it lowered one by 1.05 eV (75% of those barriers' mean). Of 11 with no barrier, it gave a saddle in one. ", "Energies are electronic ones, extrapolated to no smearing, with no zero-point, thermal or entropy terms and no spin–orbit coupling. They hold for this slab and coverage, and the slab's size wasn't varied for this case."], "doubts": ["Some of these results are doubtful; see the notes after them."], "reacting_bonds": {"mechanism_searched": "One N–F bond parts. The halves were drawn towards open atoms of the surface, but are free to end anywhere, or to part further.", "site_and_mechanism": "with only F drawn to Si", "bonds_to_break": ["F114–N113"], "pairs_that_the_search_drew_together": ["Si97–F114"]}, "outcome": "No saddle was found, and the barrier is unknown. The path ran downhill, but from a shallow minimum 0.21 eV above the adsorbed complex, and the way there wasn't calculated. So from that complex this path needs at least that much. The lowest product found with no other bond of the gas parted is F (on 1 Si) + NF₂ (on 1 C). At another site the product's fragments didn't hold, but parted further as DFT relaxed them, for a reaction energy of -8.33 eV in r²SCAN+rVV10. Off the path, one of the potential's adsorbed complexes fell in DFT to 2 F (each on 1 Si) + NF (on 1 C), with the surface's Si87–C107 parted, for a lower reaction energy, of -7.27 eV in r²SCAN+rVV10, which includes any change in the surface's own bonds.", "values": [{"quantity": "barrier", "definition": "No saddle was found, in r²SCAN+rVV10. The other methods didn't test that.", "eV": null}, {"quantity": "adsorption energy", "definition": "The energy of the adsorbed complex less that of the reactants apart. It's negative where the gas binds, before it reacts. Only places near the reacting sites were searched.", "eV": {"r²SCAN+rVV10": -0.43, "HSE06-D3(BJ)": -0.38, "rev-vdW-DF2": -0.29, "RPBE": 0.22}, "agreement": "The slab's 3 methods with dispersion agree on the sign, and span 0.14 eV, or 33% of r²SCAN+rVV10's value. RPBE, without dispersion, has the opposite sign to r²SCAN+rVV10.", "zero_point_term_to_add_eV": {"r²SCAN+rVV10": 0.05}}, {"quantity": "reaction energy", "definition": "The energy of the path's end less that of the reactants apart. It's negative where the step releases energy. The product is the minimum in which this path ends, and may not be the lowest.", "eV": {"r²SCAN+rVV10": -3.0, "HSE06-D3(BJ)": -2.8, "rev-vdW-DF2": -2.55, "RPBE": -2.3}, "agreement": "The slab's 3 methods with dispersion agree on the sign, and span 0.45 eV, or 15% of r²SCAN+rVV10's value. RPBE, without dispersion, has the same sign as r²SCAN+rVV10.", "zero_point_term_to_add_eV": {"r²SCAN+rVV10": -0.03}}, {"quantity": "reaction energy to the lowest product found"}], "notes": ["DFT's first path began at -0.22 eV from the reactants apart in r²SCAN+rVV10, had no saddle, and left the barrier unknown. It then tried the proposed paths that have saddles. That gave no path, so this record gives the first."], "states": {"about": "All of these are r²SCAN+rVV10's, unless a key names another method. An atom's number is its place in the cell, and a bonded neighbour is any atom within about 1.3 times the sum of the covalent radii, which at a saddle can be a mere contact. Energies count from the surface before the step, with any arriving gas far away. Atoms' moments are Hirshfeld's. A slab's gap and edges are those of the whole thin slab at its k-points, surface states and underside included, so they aren't the material's own. Those points omit Γ, so they can overstate even the slab's gap, and serve only to compare states. Where a molecule has no bound empty level, its LUMO is a state of its box. The dipole is the whole cell's, and is positive where its positive end is on top.", "in_order": [{"state": "the surface before the step", "is": "a minimum", "bonded_neighbours_Å": {"Si97": "C105 1.76, C112 1.77, C95 1.85"}, "bader_charges_e": {"Si97": 2.76}, "gap_eV": {"r²SCAN+rVV10": 1.4, "HSE06-D3(BJ)": 1.97}, "band_edges_from_the_vacuum_eV": {"r²SCAN+rVV10": {"highest_filled": -5.7, "lowest_empty": -4.3}, "HSE06-D3(BJ)": {"highest_filled": -6.03, "lowest_empty": -4.05}}, "dipole_e_Å": 0.0}, {"state": "the arriving gas", "is": "a molecule of NF₃", "lengths_Å": {"F114–N113": 1.38}, "bonded_neighbours_Å": {"N113": "F115 1.38, F116 1.38, F114 1.38", "F114": "N113 1.38"}, "bader_charges_e": {"N113": 0.88, "F114": -0.29}, "homo_lumo_gap_eV": {"r²SCAN+rVV10": 8.08, "HSE06-D3(BJ)": 9.71}}, {"state": "the adsorbed complex", "is": "a minimum off the path, the lowest that was found with the gas whole, which may lie at another site", "energy_eV": -0.43, "lengths_Å": {"F114–N113": 1.36, "N113–Si99": 2.34, "F114–Si99": 3.01}, "bonded_neighbours_Å": {"Si99": "C107 1.77, C109 1.78, C93 1.86, N113 2.34", "N113": "F115 1.36, F114 1.36, F116 1.37, Si99 2.34", "F114": "N113 1.36"}, "bader_charges_e": {"Si99": 2.83, "N113": 0.78, "F114": -0.26, "sum over the atoms from the gas": -0.02}, "gap_eV": {"r²SCAN+rVV10": 1.42, "HSE06-D3(BJ)": 1.99}, "dipole_e_Å": 0.24, "other_bonds_since_the_reactants": "Si99–N113 formed"}, {"state": "the path's start", "is": "a minimum", "energy_eV": -0.22, "lengths_Å": {"F114–N113": 1.42, "Si97–F114": 2.6}}, {"state": "the path's end", "is": "a minimum", "energy_eV": -3.0, "lengths_Å": {"F114–N113": 2.96, "Si97–F114": 1.59}, "bonded_neighbours_Å": {"Si97": "F114 1.59, C112 1.80, C105 1.84, C95 1.91", "N113": "F115 1.36, F116 1.36", "F114": "Si97 1.59"}, "bader_charges_e": {"Si97": 3.07, "N113": 0.62, "F114": -0.88, "sum over the atoms from the gas": -0.9}, "moments_muB": {"cell": -2.0, "N113": -0.74, "C105": -0.59, "F115": -0.13, "F116": -0.13}, "gap_eV": {"r²SCAN+rVV10": 0.69, "HSE06-D3(BJ)": 1.28}, "dipole_e_Å": -0.09}]}, "structures": {"about": "Positions in Å of the reacting groups and the atoms that hold them, with the vacuum along +z. The minima and saddles are r²SCAN+rVV10's. The slab is periodic in its plane, so two bonded atoms may be printed a cell apart.", "the path's start": "C95 6.22 10.70 13.75; Si97 5.16 9.95 15.07; C105 5.33 8.20 15.29; C112 3.58 10.75 15.20; N113 5.70 10.64 18.53; F114 6.37 10.62 17.28; F115 4.78 9.64 18.38; F116 4.93 11.76 18.41", "the path's end": "C95 6.21 10.68 13.76; Si97 5.26 10.11 15.32; C105 5.39 8.28 15.15; C112 3.58 10.75 15.20; N113 4.55 11.12 19.15; F114 6.03 10.52 16.66; F115 3.84 10.09 18.64; F116 4.08 12.19 18.45"}, "notes_on_the_results": {"doubts": ["Another proposed path, which might be lower, came to nothing in DFT. The path has a hump, at which no saddle was found.", "One of the potential's lowest adsorbed complexes reacted as DFT relaxed it, by this step or another, so there may be a way with no barrier.", "The total spin changes between the path's start and the path's end. The crossing between the spin states wasn't calculated, and may lie higher or slow the step."]}, "run_times": ["search for the step's paths with the learned potential PET-MAD and D3(BJ) (116 atoms): 2,137 s on 16 vCPUs (Intel Xeon).", "starts for a second search with the learned potential PET-MAD and D3(BJ) (116 atoms): 284 s on 8 vCPUs (AMD EPYC).", "searches for saddles and their ends with a learned potential, and not DFT (116 atoms): 80 s on one shared H100.", "r²SCAN+rVV10 relaxation, with the learned potential PET-MAD choosing the steps, 19 runs (112 to 116 atoms): 55 to 662 s each on 16 vCPUs (AMD EPYC, AMD EPYC 9755, Intel Xeon 6975P-C).", "r²SCAN+rVV10 single point, with a search for lower electronic states, 23 runs (112 to 116 atoms): 85 to 917 s each on 16 vCPUs (AMD EPYC, AMD EPYC 9755, Intel Xeon, Intel Xeon 6975P-C, Intel Xeon Platinum 8488C).", "r²SCAN+rVV10 relaxation of a molecule in the DFT code, with the learned potential PET-MAD choosing the steps (4 atoms): 17 s on 8 vCPUs (AMD EPYC).", "r²SCAN+rVV10 single point of a molecule in the DFT code, with a search for lower electronic states (4 atoms): 14 s on 8 vCPUs (AMD EPYC).", "r²SCAN+rVV10 search for saddles and their ends in the DFT code, with the learned potential PET-MAD choosing the steps, 3 runs (116 atoms): 6,813 to 15,438 s each on 16 vCPUs (AMD EPYC, AMD EPYC 9755).", "rev-vdW-DF2 single point, with a search for lower electronic states, 4 runs (112 to 116 atoms): 64 to 292 s each on 16 vCPUs (AMD EPYC, AMD EPYC 9755, Intel Xeon 6975P-C).", "RPBE single point, with a search for lower electronic states, 4 runs (112 to 116 atoms): 58 to 278 s each on 16 vCPUs (AMD EPYC 9755, Intel Xeon, Intel Xeon 6975P-C).", "HSE06-D3(BJ) single point, with a search for lower electronic states, 3 runs (116 atoms): 18 to 25 s each on one H100.", "rev-vdW-DF2 single point of a molecule in the DFT code, with a search for lower electronic states (4 atoms): 11 s on 8 vCPUs (AMD EPYC).", "RPBE single point of a molecule in the DFT code, with a search for lower electronic states (4 atoms): 6 s on 8 vCPUs (AMD EPYC).", "HSE06-D3(BJ) single point of a molecule in the DFT code, with a search for lower electronic states (4 atoms): 12 s on 8 vCPUs (AMD EPYC).", "HSE06-D3(BJ) single point, with a search for lower electronic states (112 atoms): 342 s on 16 vCPUs (AMD EPYC).", "rev-vdW-DF2 single points on 2 structures in the DFT code, with a search for lower electronic states (116 atoms): 380 s on 16 vCPUs (AMD EPYC 9755).", "RPBE single points on 2 structures in the DFT code, with a search for lower electronic states (116 atoms): 323 s on 16 vCPUs (Intel Xeon Platinum 8488C).", "HSE06-D3(BJ) single points on 2 structures in the DFT code, with a search for lower electronic states (116 atoms): 36 s on one H100.", "r²SCAN+rVV10 force constants by finite differences in the DFT code, 6 runs (112 to 116 atoms): 97 to 1,578 s each on 16 vCPUs (AMD EPYC 9755, Intel Xeon, Intel Xeon 6975P-C).", "r²SCAN+rVV10 force constants by finite differences in the DFT code (4 atoms): 47 s on 8 vCPUs (AMD EPYC).", "search for the lowest product with the learned potential PET-MAD and D3(BJ) (116 atoms): 504 s on 16 vCPUs (AMD EPYC).", "ωB97M-V single point, with a search for lower electronic states (116 atoms): 53 s on one H100."]}